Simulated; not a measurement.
{"formula": "Cr3Pd12Ga", "space_group": "P4/mmm", "property": "orbital make-up of the electronic states", "method": {"name": "r²SCAN, with Löwdin's projections of the states", "program": "our DFT code", "known_error": "In our tests on 61 crystals, our DFT code and VASP agreed within 0.05 eV on a centre and 1 point on a share nine times in ten, but another choice of orbitals often changes a share by 10 to 60% of itself, and typically moves a centre by 0.1 eV, or by 0.3 for an early metal's d and 0.7 for a metal's p."}, "notes": ["Our DFT code projects the states on free atoms' orbitals, made orthogonal by Löwdin's method, and our own script averages over energy, so counts and shares are approximate.", "A shell's centre is the mean energy of the middle 80% of its filled states, over all its element's atoms, and its marks are the means around their 10% and 90% points. Its count includes its share of the bonds, so a formally empty shell has one too.", "Energies are from the Fermi level, and states are counted down to −12 eV, or −17 for Cr 3d, Ga 4s and Ga 4p. A shell may have gaps between its marks, so its centre is a mean and needn't be a level. Weight in a distant band can pull a mark far out, and the centre too.", "Densities of states are of both spins, and are converged to about 5%, except beside narrow peaks and in dips. Those at the Fermi level are averaged over about 0.1 eV, so beside a steep edge they take in its tail.", "The rest of the states lies in shells that aren't named, such as most elements' outer s, or in no orbital, as between the atoms. Most metals' empty p shells aren't projected on, so their neighbours' counts and shares take in part of that weight.", "The remaining notes are on the crystal's structure and ground state.", "r²SCAN puts the magnetic metals Cr, Fe and Co too low in energy beside many of their compounds, so one that has been made can seem unstable, most of all where that element is among its competing phases.", "r²SCAN can give a metal moments that are too large, or that the real one lacks, and can choose the wrong order."], "values": {"filled_shells": {"Cr 3d": {"electrons_per_atom": 4.8, "centre_eV": -1.84, "lower_mark_eV": -4.3, "upper_mark_eV": -0.3}, "Pd 4d": {"electrons_per_atom": 9.3, "centre_eV": -2.8, "lower_mark_eV": -4.7, "upper_mark_eV": -0.8}, "Ga 4s": {"electrons_per_atom": 1.2, "centre_eV": -6.52, "lower_mark_eV": -8.5, "upper_mark_eV": -0.8}, "Ga 4p": {"electrons_per_atom": 2.0, "centre_eV": -3.96, "lower_mark_eV": -5.7, "upper_mark_eV": -1.3}}, "states_at_the_fermi_level_per_eV_per_atom": 1.18, "mean_states_per_eV_per_atom_in_ranges_from_the_fermi_level": {"−1.5 to 0 eV": 1.33, "−0.3 to 0 eV": 1.35, "0 to 0.3 eV": 0.75, "0 to 1.5 eV": 0.41}, "shares_at_the_fermi_level_percent": {"Pd 4d": 66, "Cr 3d": 26, "Ga 4p": 1, "Ga 4s": 1, "the rest": 7}, "states_at_the_fermi_level_per_eV_per_atom_of_its_element": {"Cr 3d": 1.64, "Pd 4d": 1.04, "Ga 4s": 0.098, "Ga 4p": 0.18}}, "structure": {"cell": {"a": 3.899, "c": 15.481}, "sites": [["Cr", "1a", 0, 0, 0], ["Cr", "2g", 0, 0, 0.2503], ["Pd", "1c", 0.5, 0.5, 0], ["Pd", "1d", 0.5, 0.5, 0.5], ["Pd", "2h", 0.5, 0.5, 0.2505], ["Pd", "4i", 0, 0.5, 0.1253], ["Pd", "4i", 0, 0.5, 0.3762], ["Ga", "1b", 0, 0, 0.5]], "relaxed_in": "r²SCAN", "starting_structure": "a calculated one from the Alexandria database"}, "ground_state": {"method": "r²SCAN", "program": "our DFT code", "energy_above_hull_meV_per_atom": 13, "magnetic_order": "antiferromagnetic"}, "notes_on_the_results": {"notes": ["Within 1.5 eV of the Fermi level the density of states, per eV and atom and averaged over about 0.1 eV, is highest (1.87) at the lower end of that range. Within 1.5 eV of the Fermi level it is lowest (0.18) at the upper end of that range."]}, "run_times": {"this_property": ["Our DFT code, r²SCAN single point with density of states (32 atoms, 147 k-points, 720-point k-mesh for the density of states, spin-polarised): 7.5 min on 16 vCPUs (Intel Xeon)."]}}